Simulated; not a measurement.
{"formula": "CuSe", "space_group": "P6_3/mmc", "property": "relaxed structure and ground state", "method": {"name": "r²SCAN+rVV10", "program": "dft", "in_general": "The crystal is relaxed with density functional theory in a plane-wave PAW code, using r²SCAN+rVV10, with spin. That is r²SCAN, a meta-GGA functional, with the nonlocal rVV10 term for dispersion forces. DFT starts from a learned potential's guess (PET-MAD or PET-OMat) where that lies near the starting structure, and from the starting structure too where the guess goes far. A few collinear magnetic orders are tried wherever a moment survives, and the relaxation keeps the starting symmetry unless such an order lowers it. All this is at 0 K, for perfectly ordered crystals, without zero-point energy, spin–orbit coupling or a Hubbard U."}, "values": {"volume_Å3_per_atom": 19.59, "density_g_per_cm3": 6.04, "formation_energy_eV_per_atom": -0.165, "cohesive_energy_eV_per_atom": 3.58, "band_gap_eV": 0.0, "magnetic_order": "none"}, "structure": {"cell": {"a": 3.969, "c": 17.228}, "sites": [["Cu", "2c", "1/3", "2/3", 0.25], ["Cu", "4f", "1/3", "2/3", 0.608], ["Se", "2d", "1/3", "2/3", 0.75], ["Se", "4e", 0, 0, 0.0696]], "relaxed_in": "r²SCAN+rVV10", "starting_structure": "a calculated one from the Materials Project", "before_relaxation": {"space_group": "P6_3/mmc", "cell": {"a": 4.021, "c": 17.485}, "sites": [["Cu", "2c", "1/3", "2/3", 0.25], ["Cu", "4f", "1/3", "2/3", 0.6077], ["Se", "2d", "1/3", "2/3", 0.75], ["Se", "4e", 0, 0, 0.0695]]}}, "notes_on_the_results": {"notes": ["Relaxed CuSe: space group P6_3/mmc, 12 atoms in the primitive cell, 19.59 Å³ per atom, 6.04 g/cm³", "Neighbours: Cu1 has 3 Se at 2.29 Å [CuSe₃ trigonal plane]. Cu2 has 4 Se (3 at 2.38 and 1 at 2.45 Å) [CuSe₄ tetrahedron, angles 106 to 113°]. Se1 has 5 Cu (3 at 2.29 and 2 at 2.45 Å). Se2 has 3 Cu at 2.38 Å and 1 Se at 2.40 Å. The shortest Cu–Cu distance is 3.35 Å.", "Formation energy: −0.165 eV per atom, from fcc Cu (space group Fm-3m) and trigonal Se (space group P3_121).", "Magnetism: no moments. No lower state came from starting with parallel spins.", "Band gap (r²SCAN+rVV10): none, so it is a metal. Its electrons could fill whole bands, but these overlap the next by at least 1.58 eV. The density of states at the Fermi level, averaged over about 0.1 eV, is 0.28 per eV per atom."]}, "run_times": {"this_calculation": ["r²SCAN+rVV10 single point, 5 runs (12 atoms): from 7 s (162 k-points, light settings) to 12 s (441 k-points) on 4 vCPUs (AMD EPYC), summing to 53 s.", "r²SCAN+rVV10 relaxation (12 atoms, 300 k-points, 5 steps): 13 s on 16 vCPUs (AMD EPYC).", "r²SCAN+rVV10 single point with band energies (12 atoms, 300 k-points, bands at 114 k-points): 14 s on 16 vCPUs (AMD EPYC).", "Together these used 11 vCPU-minutes."]}}